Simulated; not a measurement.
{"material": "amorphous Cu₆₇Co₂₂P₁₁", "nominal_atomic_percent": {"Co": 22.0, "Cu": 67.0, "P": 11.0}, "how_its_cells_were_made": "The learned potential PET-OMat-S 1.0 cooled 6 melts of about 100 atoms (starting temperature 1600 to 1800 K) at 18 to 56 K/ps, with its pressure corrected to DFT's, to 45% of their starting temperature, and then to 300 K in a few ps. VASP, in r²SCAN at one k-point, with collinear spin from a ferromagnetic start, then relaxed each glass's atoms and volume at 0 K. So fast a quench leaves more disorder than a real glass has, and the composition may really crystallise or unmix.", "caution": "Some of these results are doubtful; see the notes after them.", "cell": "Number 6 of 6. One cell's values scatter about the glass's.", "atoms_in_the_cell": {"Co": 22, "Cu": 67, "P": 11}, "structure": {"method": "A learned potential's quench, relaxed in r²SCAN by VASP.", "cubic_cell_side_angstrom": 10.522, "positions_angstrom": {"Co": [[8.87, 2.45, 7.37], [9.29, 3.33, 3.27], [6.83, 10.11, 9.71], [7.98, 7.92, 0.51], [9.64, 3.84, 0.65], [7.97, 2.01, 9.78], [7.23, 3.71, 1.76], [9.12, 9.57, 9.36], [1.46, 2.9, 10.34], [6.24, 6.18, 0.9], [8.03, 0.53, 5.86], [4.62, 6.99, 3.0], [5.54, 7.97, 9.85], [7.12, 7.85, 2.95], [6.94, 6.03, 9.01], [5.8, 10.02, 2.62], [0.69, 2.78, 2.09], [7.17, 4.08, 4.13], [10.17, 1.31, 0.25], [1.6, 4.85, 1.33], [7.61, 1.47, 3.41], [8.85, 4.53, 8.61]], "Cu": [[3.97, 3.26, 8.55], [3.76, 9.06, 6.46], [0.01, 5.98, 7.24], [4.53, 10.36, 0.43], [10.06, 0.65, 2.74], [7.56, 4.52, 6.47], [5.73, 2.86, 5.88], [0.18, 5.38, 3.31], [8.51, 5.76, 2.21], [5.42, 2.63, 3.12], [0.63, 5.11, 9.48], [9.6, 7.93, 2.74], [8.65, 6.31, 4.58], [3.5, 6.87, 0.65], [3.87, 6.53, 5.87], [2.51, 9.06, 10.38], [4.4, 9.81, 8.66], [8.2, 10.16, 1.45], [2.66, 7.86, 4.33], [8.2, 6.67, 7.0], [6.57, 3.27, 8.18], [4.62, 4.57, 4.45], [5.69, 7.56, 7.3], [10.28, 6.53, 0.77], [10.31, 0.3, 7.32], [1.62, 5.49, 5.55], [5.66, 0.62, 4.89], [1.06, 7.55, 9.17], [1.12, 9.39, 3.11], [2.54, 5.44, 7.9], [1.79, 7.59, 6.76], [3.19, 3.71, 6.3], [2.8, 1.1, 9.19], [1.35, 9.75, 5.55], [3.37, 9.03, 2.18], [1.92, 1.44, 6.45], [9.97, 8.45, 7.01], [9.33, 6.96, 9.13], [6.3, 6.32, 5.25], [3.68, 2.03, 4.75], [5.36, 8.55, 4.78], [3.84, 2.42, 0.53], [0.84, 3.51, 7.3], [3.46, 7.62, 8.54], [4.64, 5.66, 9.36], [9.67, 9.64, 4.66], [3.5, 10.14, 4.37], [2.68, 5.55, 3.41], [4.25, 1.17, 7.02], [6.24, 1.47, 1.09], [3.88, 0.96, 2.46], [2.95, 3.18, 2.75], [5.39, 1.45, 9.24], [1.97, 9.72, 7.9], [5.23, 5.0, 7.11], [1.34, 3.37, 4.55], [5.81, 3.72, 10.35], [0.26, 7.44, 4.84], [1.69, 1.13, 3.72], [9.82, 4.35, 5.54], [1.86, 0.62, 1.17], [4.44, 4.72, 1.7], [1.57, 7.29, 2.1], [6.15, 10.0, 7.04], [0.03, 9.09, 0.85], [7.71, 8.47, 5.62], [10.3, 1.59, 5.19]], "P": [[8.06, 0.53, 8.05], [5.53, 8.28, 1.43], [8.22, 2.58, 5.26], [7.46, 8.19, 8.74], [10.11, 2.8, 9.15], [7.47, 9.89, 3.94], [6.31, 5.68, 3.03], [7.9, 4.98, 0.06], [2.9, 4.56, 10.15], [8.57, 1.99, 1.53], [0.68, 10.35, 9.58]]}}, "density": {"method": "The volume that VASP's r²SCAN gave after the learned potential's quench.", "known_error": "Against 31 measured amorphous metals it was 3% high on average, and its root-mean-square error in a change was 9%.", "g_per_cm3": 8.4}, "notes_on_the_results": {"caution": ["Some or all of this alloy's cells have partly unmixed, into domains about as wide as a cell. So the values can depend on the cell's size, and needn't be a uniform glass's."]}}